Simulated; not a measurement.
{"formula": "Ca3Pt8Ag", "space_group": "R3m", "property": "Bader charges", "method": {"name": "r²SCAN, with Bader's analysis of the density", "program": "our DFT code", "known_error": "In our tests on over 100 crystals, our DFT code's and VASP's mean charges of an element differed by 0.01 e in the median, and by about 0.3 e at most, in perchlorates, where our DFT code's match a calculation with all the electrons."}, "notes": ["Sites are numbered by element in the order of the structure's list, and are given only where an element's atoms differ by 0.05 e or more.", "A Bader charge is not an oxidation state: in a salt it's usually smaller, and in an alloy it also counts how the atoms share the space.", "Our own script averages the atoms' charges, and gives any maximum of the density on a bond between two like atoms of a non-metal or metalloid to those atoms.", "Electrons between the atoms, as in an electride, count as an atom's unless the density has a maximum there.", "The values leave out spin–orbit coupling."], "structure": {"cell": {"a": 5.368, "c": 26.331}, "sites": [["Ca", "3a", 0, 0, 0], ["Ca", "3a", 0, 0, 0.1288], ["Ca", "3a", 0, 0, 0.51], ["Pt", "3a", 0, 0, 0.3165], ["Pt", "3a", 0, 0, 0.8167], ["Pt", "9b", 0.1671, 0.8329, 0.3997], ["Pt", "9b", 0.1667, 0.8333, 0.9003], ["Ag", "3a", 0, 0, 0.6314]], "relaxed_in": "r²SCAN", "starting_structure": "a calculated one from the Alexandria database"}, "values": {"mean_charges_e": {"Ca": 1.44, "Pt": -0.56, "Ag": 0.21}, "charges_of_unlike_sites_e": {"Pt1": -0.47, "Pt2": -0.66, "Pt3": -0.58, "Pt4": -0.55}, "mean_basin_volumes_Å3": {"Ca": 12.5, "Pt": 20.4, "Ag": 18.3}}, "ground_state": {"method": "r²SCAN", "program": "our DFT code", "energy_above_hull_meV_per_atom": 0, "magnetic_order": "none"}, "run_times": {"this_property": ["Our DFT code, r²SCAN single point with Bader charges (12 atoms, 500 k-points): 59 s on 4 vCPUs (AMD EPYC)."]}}